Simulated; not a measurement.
{"formula": "Ti2NiB2", "space_group": "Cmmm", "property": "plasma frequency and Fermi velocity", "method": {"name": "r²SCAN", "program": "The DFT code and BoltzTraP2 26.3.1", "known_error": "In our tests on 28 metals, its plasma frequencies missed the measured ones by 13% in the median and were mostly too high, most of all in the magnets Fe and FeSn, at 1.7 and 2.6 times the measured."}, "notes": ["BoltzTraP2 interpolated the bands from 1478 irreducible k-points. The sums over the Fermi surface are at 300 K, without spin–orbit coupling. The plasma frequency is Drude's, unscreened. All electrons are taken to have one mean free path λ, which isn't calculated. Correlations that make electrons heavier are left out.", "These are the figures of the magnetic order that is given, and can change much with that order."], "caution": "The crystal's structure or ground state is in some doubt; see the notes after the results.", "structure": {"cell": {"a": 2.998, "b": 10.703, "c": 3.261}, "sites": [["Ti", "4i", 0, 0.1368, 0], ["Ni", "2c", 0.5, 0, 0.5], ["B", "4j", 0, 0.2941, 0.5]], "relaxed_in": "r²SCAN", "starting_structure": "a calculated one, made by putting other elements into a structure from the Materials Project or the Crystallography Open Database and relaxing it with the learned potential PET-OMat"}, "values": {"plasma_frequency_eV": 4.1, "rms_fermi_velocity_1e5_m_per_s": 3.55, "resistivity_times_mean_free_path_1e-16_ohm_m2": 11.0, "lowest_plasma_frequency_eV": 2.64, "highest_plasma_frequency_eV": 4.9, "resistivity_times_mean_free_path_along_best_axis_1e-16_ohm_m2": 8.01, "resistivity_times_mean_free_path_along_worst_axis_1e-16_ohm_m2": 28.9}, "ground_state": {"method": "r²SCAN", "program": "dft", "energy_above_hull_meV_per_atom": 24, "magnetic_order": "antiferromagnetic", "kind_of_order_is_decided_in_this_method": false}, "notes_on_the_results": {"notes": ["The plasma frequency is 4.90 eV along a, 4.41 along c and 2.64 along b, with a root mean square of 4.10. On their own k-mesh, these sums have 0.53 states per eV and atom at the Fermi level.", "The resistivity times λ is 8.01 × 10⁻¹⁶ Ω m² along a, 8.91 along c and 28.9 along b, with a harmonic mean of 11.0.", "The remaining notes are on the crystal's structure and ground state.", "The magnetic order is undecided, since the lowest states are too close to rank with confidence. Only some starts reach its moments, and DFT often gives such a metal moments that the real one lacks, so this one's may not be real."]}, "run_times": {"this_property": ["r²SCAN single point with band energies, 6 runs (10 atoms, 864 k-points, spin-polarised): from 27 s (bands at 222 k-points) to 37 s (bands at 739 k-points) on 16 vCPUs (AMD EPYC), summing to 3.2 min.", "BoltzTraP2, band interpolation and Boltzmann transport, 3 runs (10 atoms, 12 bands): from 5 s (222 irreducible k-points) to 15 s (1,478 irreducible k-points) on 4 vCPUs (AMD EPYC), summing to 25 s.", "Together these used 53 vCPU-minutes."]}}